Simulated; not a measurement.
{"formula": "C10H10CuN6O6", "space_group": "P-1", "property": "phonon spectrum", "method": {"name": "harmonic phonons by finite displacements in r²SCAN+rVV10", "program": "The DFT code for the forces and phonopy 4.13 for the interpolation, with our own scripts for the force constants and sums", "known_error": "In our tests of r²SCAN on magnetic insulators, mostly with a U, the highest optical frequency at Γ, without any longitudinal shift, was typically 1% from the measured one and at worst 35% (17 crystals), and the entropy, which lacks the spins' part, up to 22% too low (4)."}, "notes": ["The force constants are from frozen waves at 8 distinct wavevectors, on a superlattice that is at least 11 Å across.", "The LO–TO splitting is from Born charges and ε∞ found by perturbation theory with PBEsol+U, on the crystal as relaxed in PBEsol+U, with a U of 7 eV on Cu, so the longitudinal modes and the highest frequency are less sure than the rest.", "The optical frequencies at Γ are without the shift of the longitudinal modes.", "The sums over the modes are given whether or not the crystal survives to each temperature, and leave out anharmonicity, thermal expansion and the spins' part.", "An instability between the calculated wavevectors could be missed, as could a weak one to a uniform strain.", "The Debye temperature is that of a Debye spectrum with the same mean frequency, and can lie far from the usual one, which rests on the sound waves.", "The dispersion's lines are in the reciprocal axes of the conventional cell, and run from Γ up to the wave that doubles the primitive cell. A point with * is interpolated, which is least sure for the lowest branches, and can make a real mode imaginary. At ζ = 0 the longitudinal modes have their shift for that direction. Only the lowest and the highest modes are listed, and … stands for the rest.", "Wavevectors q are in the reciprocal axes of the conventional cell.", "The remaining notes are on the crystal's structure and ground state.", "Without a U, the gap in r²SCAN+rVV10 of a compound with moments on an open d shell can be several times too narrow.", "r²SCAN+rVV10 can choose the wrong magnetic order, or give one to a crystal that really has none."], "caution": "Some of these results are doubtful; see the notes after them.", "values": {"has_imaginary_modes": null, "highest_frequency_cm-1": 3247, "optical_frequencies_at_gamma_cm-1": [58, 80, 87, 87, 90, 113, 119, 121, 123, 125, 133, 138, 144, 154, 157, 168, 186, 187, 216, 220, 220, 256, 256, 288, 289, 304, 345, 397, 424, 446, 446, 519, 533, 592, 600, 662, 680, 711, 714, 736, 752, 756, 771, 802, 806, 810, 849, 874, 906, 951, 1000, 1021, 1023, 1032, 1035, 1037, 1042, 1043, 1047, 1051, 1127, 1128, 1158, 1255, 1273, 1277, 1286, 1300, 1309, 1337, 1382, 1388, 1394, 1431, 1456, 1459, 1462, 1474, 1481, 1484, 1510, 1511, 1560, 1608, 1618, 1622, 3037, 3037, 3108, 3109, 3145, 3145, 3168, 3169, 3246, 3246], "highest_longitudinal_frequency_at_gamma_cm-1": 3247, "frequencies_at_zone_boundary_cm-1": {"q = (0, 0, 1/2)": [21, 40, 55, 55, 69, 85, 90, 116, 119, 120, 125, 128, 134, 141, 144, 152, 154, 157, 159, 172, 191, 201, 201, 222, 257, 258, 268, 293, 305, 349, 415, 421, 445, 446, 522, 532, 594, 598, 663, 677, 712, 714, 740, 750, 756, 771, 803, 807, 809, 848, 874, 906, 953, 1001, 1022, 1023, 1031, 1034, 1037, 1043, 1043, 1048, 1051, 1128, 1128, 1158, 1256, 1272, 1277, 1287, 1299, 1310, 1337, 1380, 1389, 1393, 1431, 1456, 1459, 1465, 1475, 1480, 1486, 1510, 1520, 1560, 1608, 1622, 1626, 3037, 3038, 3109, 3109, 3145, 3145, 3168, 3169, 3246, 3246], "q = (0, 1/2, 1/2)": [22, 49, 60, 65, 73, 75, 85, 86, 109, 114, 121, 122, 129, 132, 134, 144, 147, 155, 160, 184, 192, 215, 218, 231, 258, 260, 289, 292, 303, 350, 398, 424, 445, 448, 518, 531, 592, 599, 662, 681, 712, 714, 736, 751, 757, 772, 802, 807, 809, 849, 875, 906, 951, 1002, 1021, 1023, 1031, 1034, 1037, 1041, 1044, 1049, 1052, 1128, 1129, 1158, 1255, 1273, 1279, 1283, 1300, 1312, 1338, 1382, 1388, 1401, 1429, 1454, 1457, 1460, 1477, 1479, 1489, 1506, 1544, 1562, 1606, 1620, 1623, 3037, 3038, 3109, 3109, 3145, 3145, 3168, 3168, 3246, 3246], "q = (1/2, 0, 0)": [33, 47, 47, 68, 72, 74, 88, 88, 92, 113, 117, 118, 127, 137, 139, 147, 152, 155, 163, 192, 198, 213, 219, 221, 256, 256, 287, 291, 303, 349, 396, 425, 448, 448, 519, 534, 592, 601, 662, 680, 711, 714, 738, 749, 756, 773, 801, 807, 809, 849, 873, 906, 951, 1002, 1021, 1023, 1032, 1034, 1038, 1044, 1047, 1048, 1050, 1127, 1129, 1159, 1255, 1272, 1288, 1289, 1306, 1325, 1336, 1381, 1391, 1395, 1433, 1455, 1460, 1461, 1475, 1480, 1485, 1508, 1519, 1563, 1609, 1616, 1622, 3037, 3037, 3109, 3109, 3145, 3146, 3169, 3169, 3245, 3246], "q = (1/2, 1/2, 1/2)": [36, 55, 57, 62, 68, 69, 75, 78, 95, 111, 114, 118, 125, 134, 134, 138, 152, 154, 166, 194, 196, 214, 218, 233, 259, 265, 288, 293, 300, 344, 397, 425, 446, 450, 518, 531, 593, 600, 662, 681, 711, 714, 739, 750, 756, 772, 802, 806, 808, 850, 875, 905, 951, 1001, 1021, 1022, 1034, 1034, 1037, 1042, 1045, 1050, 1050, 1126, 1128, 1158, 1255, 1273, 1288, 1291, 1306, 1309, 1338, 1383, 1392, 1400, 1430, 1455, 1457, 1460, 1477, 1480, 1488, 1505, 1515, 1566, 1607, 1616, 1624, 3037, 3038, 3109, 3109, 3145, 3146, 3168, 3169, 3245, 3246], "q = (1/2, 0, 1/2)": [43, 44, 44, 76, 77, 85, 86, 95, 96, 118, 119, 133, 134, 139, 142, 152, 156, 160, 166, 173, 189, 201, 212, 222, 253, 255, 269, 293, 303, 350, 414, 420, 447, 449, 522, 533, 594, 599, 662, 676, 712, 714, 739, 749, 758, 770, 802, 807, 808, 849, 875, 905, 953, 1002, 1022, 1022, 1033, 1034, 1038, 1044, 1046, 1049, 1050, 1128, 1128, 1158, 1256, 1271, 1286, 1290, 1306, 1315, 1339, 1380, 1389, 1397, 1433, 1456, 1459, 1463, 1477, 1480, 1484, 1508, 1515, 1561, 1610, 1616, 1622, 3037, 3038, 3108, 3109, 3145, 3145, 3169, 3169, 3245, 3246], "q = (1/2, 1/2, 0)": [47, 55, 56, 64, 65, 70, 75, 91, 101, 112, 121, 129, 136, 143, 145, 150, 154, 159, 163, 168, 187, 200, 216, 235, 255, 256, 267, 297, 305, 345, 415, 420, 446, 450, 521, 530, 595, 598, 663, 676, 711, 714, 739, 749, 757, 770, 802, 807, 808, 850, 873, 906, 953, 1001, 1020, 1022, 1034, 1034, 1037, 1042, 1045, 1049, 1051, 1127, 1127, 1158, 1256, 1271, 1286, 1292, 1307, 1309, 1338, 1386, 1388, 1402, 1429, 1456, 1456, 1462, 1478, 1478, 1487, 1504, 1517, 1561, 1610, 1615, 1624, 3038, 3038, 3109, 3109, 3145, 3145, 3168, 3169, 3245, 3246], "q = (0, 1/2, 0)": [47, 51, 60, 63, 77, 80, 95, 105, 115, 119, 120, 123, 136, 137, 146, 146, 147, 157, 158, 166, 187, 201, 207, 233, 256, 258, 268, 298, 305, 352, 416, 419, 444, 448, 521, 530, 594, 597, 663, 677, 712, 714, 739, 750, 757, 771, 802, 806, 810, 848, 874, 907, 952, 1003, 1020, 1023, 1030, 1034, 1037, 1042, 1044, 1050, 1051, 1128, 1128, 1158, 1256, 1272, 1278, 1286, 1296, 1314, 1338, 1383, 1389, 1399, 1430, 1454, 1455, 1462, 1477, 1478, 1488, 1513, 1528, 1560, 1608, 1623, 1624, 3038, 3038, 3108, 3109, 3145, 3145, 3168, 3169, 3246, 3246]}, "dispersion_cm-1": {"(ζ, 0, 0)": {"ζ = 0": [0, 0, 0, 59, 80, 87, 87, 90, 113, 119, 121, 124, 125, 133, 139, 144, 157, 157, "…", 3145, 3145, 3168, 3169, 3246, 3246], "ζ = 1/4*": [21, 33, 48, 54, 73, 80, 89, 90, 105, 114, 119, 123, 125, 135, 137, "…", 3145, 3168, 3169, 3245, 3246], "ζ = 1/2": [33, 47, 47, 68, 72, 74, 88, 88, 92, 113, 117, 118, 127, 137, 139, 147, "…", 3146, 3169, 3169, 3245, 3246]}, "(0, ζ, 0)": {"ζ = 0": [0, 0, 0, 63, 80, 87, 87, 90, 113, 119, 121, 123, 125, 133, 138, 144, 156, "…", 3145, 3168, 3169, 3246, 3246], "ζ = 1/4*": [21, 35, 57, 76, 77, 84, 89, 98, 101, 113, 119, 121, 128, 135, 142, "…", 3145, 3168, 3169, 3246, 3246], "ζ = 1/2": [47, 51, 60, 63, 77, 80, 95, 105, 115, 119, 120, 123, 136, 137, 146, "…", 3145, 3168, 3169, 3246, 3246]}, "(0, 0, ζ)": {"ζ = 0": [0, 0, 0, 59, 80, 87, 88, 92, 113, 119, 121, 125, 125, 133, 138, 144, 155, 157, "…", 3145, 3168, 3169, 3246, 3246], "ζ = 1/4*": [14, 24, 50, 65, 76, 80, 93, 102, 110, 117, 119, 123, 128, 133, 142, "…", 3145, 3168, 3169, 3246, 3246], "ζ = 1/2": [21, 40, 55, 55, 69, 85, 90, 116, 119, 120, 125, 128, 134, 141, 144, "…", 3145, 3168, 3169, 3246, 3246]}}, "density_of_states": {"bin_width_cm-1": 200, "percent_of_modes": [21, 9, 8, 8, 7, 13, 10, 10, 3, 0, 0, 0, 0, 0, 0, 8, 2]}, "mean_frequency_cm-1": 996, "mean_frequency_by_element_cm-1": {"Cu": 207, "C": 867, "O": 471, "N": 796, "H": 1639}, "debye_temperature_of_the_mean_frequency_K": 1911, "widest_gap_cm-1": 1408, "branch_groups": [{"branches": 24, "range_cm-1": [0, 235], "kinetic_energy_percent": {"O": 37, "C": 27, "N": 15, "H": 14}}, {"branches": 5, "range_cm-1": [249, 305], "kinetic_energy_percent": {"C": 30, "O": 27, "N": 23, "Cu": 12}}, {"branches": 1, "range_cm-1": [344, 357], "kinetic_energy_percent": {"Cu": 52, "O": 39}}, {"branches": 2, "range_cm-1": [396, 426], "kinetic_energy_percent": {"C": 47, "N": 31, "H": 18}}, {"branches": 2, "range_cm-1": [444, 450], "kinetic_energy_percent": {"C": 43, "N": 34, "H": 22}}, {"branches": 1, "range_cm-1": [518, 522], "kinetic_energy_percent": {"C": 55, "N": 24, "H": 20}}, {"branches": 1, "range_cm-1": [530, 534], "kinetic_energy_percent": {"C": 69, "H": 18, "N": 13}}, {"branches": 2, "range_cm-1": [592, 601], "kinetic_energy_percent": {"C": 75, "N": 14, "H": 11}}, {"branches": 1, "range_cm-1": [662, 663], "kinetic_energy_percent": {"C": 57, "H": 25, "N": 18}}, {"branches": 1, "range_cm-1": [676, 683], "kinetic_energy_percent": {"C": 50, "N": 45}}, {"branches": 2, "range_cm-1": [711, 715], "kinetic_energy_percent": {"O": 94}}, {"branches": 1, "range_cm-1": [736, 740], "kinetic_energy_percent": {"C": 63, "N": 27}}, {"branches": 2, "range_cm-1": [749, 758], "kinetic_energy_percent": {"O": 90}}, {"branches": 1, "range_cm-1": [770, 773], "kinetic_energy_percent": {"C": 49, "N": 32, "H": 16}}, {"branches": 3, "range_cm-1": [801, 810], "kinetic_energy_percent": {"N": 59, "C": 18, "O": 15}}, {"branches": 1, "range_cm-1": [848, 850], "kinetic_energy_percent": {"C": 66, "N": 23, "H": 11}}, {"branches": 1, "range_cm-1": [873, 875], "kinetic_energy_percent": {"H": 78, "C": 19}}, {"branches": 1, "range_cm-1": [905, 907], "kinetic_energy_percent": {"H": 60, "C": 39}}, {"branches": 1, "range_cm-1": [951, 953], "kinetic_energy_percent": {"C": 40, "N": 31, "H": 29}}, {"branches": 1, "range_cm-1": [1000, 1003], "kinetic_energy_percent": {"H": 62, "C": 27, "N": 10}}, {"branches": 2, "range_cm-1": [1020, 1024], "kinetic_energy_percent": {"H": 65, "C": 30}}, {"branches": 7, "range_cm-1": [1030, 1052], "kinetic_energy_percent": {"H": 26, "O": 26, "C": 24, "N": 24}}, {"branches": 2, "range_cm-1": [1126, 1130], "kinetic_energy_percent": {"H": 68, "N": 16, "C": 15}}, {"branches": 1, "range_cm-1": [1158, 1159], "kinetic_energy_percent": {"C": 63, "H": 24, "N": 13}}, {"branches": 1, "range_cm-1": [1255, 1256], "kinetic_energy_percent": {"C": 57, "N": 35}}, {"branches": 5, "range_cm-1": [1271, 1325], "kinetic_energy_percent": {"N": 35, "C": 31, "H": 20, "O": 14}}, {"branches": 1, "range_cm-1": [1336, 1339], "kinetic_energy_percent": {"C": 68, "H": 21, "N": 11}}, {"branches": 3, "range_cm-1": [1380, 1402], "kinetic_energy_percent": {"H": 58, "C": 36}}, {"branches": 1, "range_cm-1": [1429, 1433], "kinetic_energy_percent": {"H": 59, "C": 34}}, {"branches": 3, "range_cm-1": [1454, 1466], "kinetic_energy_percent": {"H": 66, "C": 20, "N": 13}}, {"branches": 3, "range_cm-1": [1474, 1489], "kinetic_energy_percent": {"H": 58, "C": 33}}, {"branches": 2, "range_cm-1": [1504, 1544], "kinetic_energy_percent": {"N": 65, "O": 29}}, {"branches": 1, "range_cm-1": [1560, 1566], "kinetic_energy_percent": {"C": 68, "N": 22}}, {"branches": 3, "range_cm-1": [1606, 1629], "kinetic_energy_percent": {"C": 75, "N": 16}}, {"branches": 2, "range_cm-1": [3037, 3038], "kinetic_energy_percent": {"H": 97}}, {"branches": 2, "range_cm-1": [3108, 3109], "kinetic_energy_percent": {"H": 91}}, {"branches": 2, "range_cm-1": [3145, 3146], "kinetic_energy_percent": {"H": 91}}, {"branches": 2, "range_cm-1": [3168, 3170], "kinetic_energy_percent": {"H": 91}}, {"branches": 2, "range_cm-1": [3245, 3247], "kinetic_energy_percent": {"H": 92}}], "zero_point_energy_meV_per_atom": 185.2, "vibrational_free_energy_meV_per_atom": {"50 K": 185, "100 K": 184, "200 K": 177, "298 K": 166, "600 K": 112, "1000 K": 2}, "vibrational_entropy_J_per_K_mol_atoms": {"50 K": 1.5, "100 K": 4.1, "200 K": 8.6, "298 K": 12.3, "600 K": 21.7, "1000 K": 31.1}, "isochoric_heat_capacity_J_per_K_mol_atoms": {"50 K": 2.6, "100 K": 5.1, "200 K": 8.0, "298 K": 10.5, "600 K": 16.5, "1000 K": 20.2}, "isochoric_specific_heat_at_298_K_J_per_g_K": 0.929, "mean_on_site_force_constant_N_per_m": {"Cu": 219, "C": 815, "O": 379, "N": 725, "H": 228}, "rms_displacement_along_one_axis_at_298_K_Å": null, "rms_displacement_along_one_axis_at_0_K_Å": null, "rms_displacement_by_axis_at_298_K_Å": null}, "structure": {"cell": {"a": 5.801, "b": 7.088, "c": 9.143, "alpha": 82.81, "beta": 82.81, "gamma": 68.45}, "sites": [["Cu", "1a", 0, 0, 0], ["C", "2i", 0.0056, 0.4301, 0.5678], ["C", "2i", 0.1259, 0.3032, 0.8078], ["C", "2i", 0.1132, 0.824, 0.3067], ["C", "2i", 0.1365, 0.4336, 0.6839], ["C", "2i", 0.2413, 0.9715, 0.304], ["O", "2i", 0.1574, 0.7496, 0.8936], ["O", "2i", 0.4584, 0.8267, 0.9566], ["O", "2i", 0.4597, 0.4386, 0.1657], ["N", "2i", -0.0038, 0.8256, 0.1873], ["N", "2i", 0.1169, 0.6982, 0.4273], ["N", "2i", 0.3942, 0.7094, 0.8944], ["H", "2i", 0.1039, 0.1215, 0.3256], ["H", "2i", 0.2171, 0.2998, 0.9053], ["H", "2i", 0.2391, 0.5341, 0.6796], ["H", "2i", 0.3396, 0.9876, 0.1963], ["H", "2i", 0.37, 0.9222, 0.3901]], "relaxed_in": "r²SCAN+rVV10", "starting_structure": "a measured one from the Crystallography Open Database"}, "ground_state": {"method": "r²SCAN+rVV10", "program": "dft", "energy_above_hull_meV_per_atom": 442, "magnetic_order": "ferromagnetic", "kind_of_order_is_decided_in_this_method": false}, "notes_on_the_results": {"notes": ["The mode of 23 cm⁻¹ at q = (0, 1/2, 1/2) is within the calculation's noise of zero, and so might be imaginary.", "The zone's boundary is listed only where a wave doubles the cell. The softest mode there has 33% of its kinetic energy on O, 24% on Cu, 20% on C and 19% on N. H moves furthest.", "A mode at Γ or on the zone's boundary is too soft, beside the calculation's noise, to be sure of its frequency or that it's real, so the displacements are unsettled and may be far off, and the sums at 50 to 200 K are less sure than the rest.", "The forces are those of its calculated ferromagnetic order at 0 K.", "The remaining notes are on the crystal's structure and ground state.", "Its volume ends 11% smaller than in the measured structure from which it began. The calculation leaves out thermal and zero-point expansion.", "The magnetic order is undecided, since the lowest states are too close to rank with confidence."]}, "run_times": {"this_property": ["r²SCAN+rVV10 single point, 460 runs (spin-polarised): from 19 s (33 atoms, 96 k-points) to 2.2 min (66 atoms, 48 k-points) on 16 vCPUs, summing to 8.5 h.", "PBEsol+U single point, 2 runs (33 atoms, 32 k-points, spin-polarised): 10 to 16 s each on 16 vCPUs (AMD EPYC).", "PBEsol+U search for the lowest filling of the orbitals (33 atoms, 8 k-points, spin-polarised, light settings): 13 s on 4 vCPUs (AMD EPYC).", "PBEsol+U relaxation, 3 runs (33 atoms, spin-polarised): from 14 s (24 k-points, 2 steps) to 51 s (32 k-points, 17 steps) on 16 vCPUs (AMD EPYC), summing to 91 s.", "PBEsol+U single point with band energies, 3 runs (33 atoms, 120 k-points, spin-polarised): from 21 s (bands at 15 k-points) to 53 s (bands at 53 k-points) on 16 vCPUs, summing to 1.9 min.", "PBEsol+U DFPT permittivity and Born charges with their ground state (33 atoms, 48 k-points, further k-points of its own for the field's response, spin-polarised): 60 s on 16 vCPUs (AMD EPYC).", "phonopy, phonon spectrum and thermal properties from given force constants (33 atoms): 49 s on 4 vCPUs (Intel Xeon).", "phonopy, phonon density of states from given force constants (33 atoms): 15 s on 4 vCPUs (Intel Xeon).", "phonopy, phonon dispersion from given force constants (33 atoms): 2 s on 4 vCPUs (Intel Xeon).", "Together these used 138 vCPU-hours."]}}